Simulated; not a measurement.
{"formula": "BiIn2GaS6", "space_group": "P2_1/m", "property": "Seebeck coefficient against doping and temperature", "of": {"carriers": "electrons"}, "method": {"name": "Boltzmann equation at a constant relaxation time, on HSE06's bands with spin–orbit coupling, as our own script fitted them to its levels and r²SCAN's", "program": "The DFT code and BoltzTraP2 26.3.1", "known_error": "In our only tests with gaps over 1 eV in r²SCAN, on three oxides and TiCoSb, whose gaps reach 2.2 eV, it fell short of all 14 measured coefficients, typically by a third."}, "notes": ["BoltzTraP2 interpolated the bands from 336 k-points that symmetry leaves distinct, and misses further points near the edges by about 3 meV.", "Each mass is that of one parabolic band with as many electrons and the same conductivity or Seebeck coefficient.", "The values without an axis are for grains of all orientations side by side. In so low a symmetry the axes are the conductivity's principal ones, which are found anew at each doping and temperature.", "While one sign of carrier conducts, the coefficient depends on how the relaxation time changes with energy, and not on its length. The second set of values has scattering in proportion to the density of states, which in doped crystals missed measurements by more, nearly always falling short, and sometimes had the wrong sign.", "The highest power factor is sought among the dopings of 10¹⁷ to 10²¹ per cm³ that give the coefficient the carriers' own sign, and leave the Fermi level within 0.5 eV of the gap.", "Doping only moves the Fermi level in the static crystal's bands, which is crude at 10²¹ per cm³. Phonon drag and polarons are left out, and whether the crystal can be so doped or so heated isn't calculated.", "The remaining notes are on the crystal's structure and ground state.", "Without spin–orbit coupling, the gap in r²SCAN+rVV10 of a compound of Pb, Bi or Po can be far wider than the real one, as it is in PbTe and Bi₂Te₃.", "With spin–orbit coupling a gap in r²SCAN+rVV10 is usually too narrow, so it needn't be nearer the real one than the gap without."], "structure": {"cell": {"a": 11.186, "b": 3.8, "c": 12.283, "beta": 116.81}, "sites": [["Bi", "2e", 0.0936, 0.25, 0.388], ["In", "2e", 0.2401, 0.25, 0.7764], ["In", "2e", 0.4498, 0.25, 0.3563], ["Ga", "2e", 0.6666, 0.25, 0.9058], ["S", "2e", 0.0109, 0.25, 0.7803], ["S", "2e", 0.2381, 0.25, 0.1309], ["S", "2e", 0.4584, 0.25, 0.7336], ["S", "2e", 0.6418, 0.25, 0.0769], ["S", "2e", 0.656, 0.25, 0.5688], ["S", "2e", 0.8593, 0.25, 0.396]], "relaxed_in": "r²SCAN+rVV10", "starting_structure": "a calculated one from the Materials Project"}, "values": {"net_doping_per_cm3": [1e+18, 1e+19, 1e+20, 1e+21], "seebeck_coefficient_microvolt_per_K": {"300 K": [-503, -308, -131, -45], "600 K": [-589, -392, -201, -74], "900 K": [-644, -446, -252, -95]}, "seebeck_coefficient_with_scattering_by_density_of_states_microvolt_per_K": {"300 K": [-443, -249, -87, 31], "600 K": [-539, -342, -157, 10], "900 K": [-589, -391, -198, -19]}, "seebeck_coefficient_by_axis_microvolt_per_K": {"best conducting": {"300 K": [-512, -316, -141, -22], "600 K": [-594, -397, -203, -50], "900 K": [-639, -441, -245, -76]}, "second": {"300 K": [-469, -272, -88, -130], "600 K": [-562, -366, -194, -157], "900 K": [-686, -489, -309, -158]}, "third": {"300 K": [-491, -294, -95, -81], "600 K": [-576, -377, -179, -118], "900 K": [-628, -430, -236, -127]}}, "conductivity_over_relaxation_time_1e18_per_ohm_m_s": {"300 K": [0.036, 0.35, 3.2, 18], "600 K": [0.029, 0.29, 2.7, 18], "900 K": [0.024, 0.24, 2.3, 16]}, "conductivity_over_relaxation_time_by_axis_1e18_per_ohm_m_s": {"best conducting": {"300 K": [0.082, 0.81, 7.8, 43], "600 K": [0.072, 0.71, 6.8, 40], "900 K": [0.059, 0.58, 5.6, 35]}, "second": {"300 K": [0.017, 0.16, 1.2, 10], "600 K": [0.0099, 0.097, 0.83, 10], "900 K": [0.0083, 0.083, 0.81, 9.5]}, "third": {"300 K": [0.0085, 0.084, 0.7, 2.6], "600 K": [0.006, 0.059, 0.5, 2.5], "900 K": [0.0046, 0.045, 0.4, 2.5]}}, "fermi_level_above_the_conduction_band_bottom_eV": {"300 K": [-0.09, -0.02, 0.06, 0.28], "600 K": [-0.23, -0.11, 0.02, 0.25], "900 K": [-0.41, -0.23, -0.04, 0.22]}, "conductivity_mass_in_electron_masses": {"300 K": [0.79, 0.8, 0.87, 1.5], "600 K": [0.97, 0.97, 1.0, 1.6], "900 K": [1.2, 1.2, 1.2, 1.8]}, "seebeck_mass_in_electron_masses": {"300 K": [1.1, 1.1, 1.1, 1.5], "600 K": [1.1, 1.1, 1.0, 1.3], "900 K": [1.1, 1.1, 1.1, 1.1]}, "highest_power_factor_over_relaxation_time_1e10_W_per_m_K2_s": {"300 K": 5.6, "600 K": 11, "900 K": 17}, "doping_at_that_power_factor_per_cm3": {"300 K": 7e+19, "600 K": 2e+20, "900 K": 3e+20}, "seebeck_coefficient_at_that_power_factor_microvolt_per_K": {"300 K": -152, "600 K": -165, "900 K": -162}, "gap_of_these_bands_eV": 2.34}, "ground_state": {"method": "r²SCAN+rVV10", "program": "dft", "energy_above_hull_meV_per_atom": 0, "magnetic_order": "none"}, "notes_on_the_results": {"notes": ["The bands are r²SCAN's, corrected by a fit to HSE06's own levels at 48 k-points. Near the edges the fit misses a point that is left out of it by about 9 meV, on average.", "The bands have a gap of 2.34 eV, against a gap of 1.92 eV in r²SCAN with spin–orbit coupling.", "Within 0.3 eV of their bottom, the conduction bands have minima at the zone-boundary point k = (0.5, 0, 0) (one valley), at a point near k = (0.5, 0.42, −0.5) (2 valleys, 0.22 eV higher) and at Γ (one valley, 0.29 eV higher). Here k is in the reciprocal axes of the conventional cell. Near the valence band's top the fit misses one of HSE06's own levels by 31 meV. Valleys with a barrier of under 15 meV between them count as one."]}, "run_times": {"this_property": ["r²SCAN single point, 2 runs (20 atoms): 8 s (24 k-points) and 22 s (84 k-points) on 4 vCPUs (AMD EPYC 9R45).", "r²SCAN single point with band energies, 4 runs (20 atoms, 24 k-points): from 17 s (bands at 45 k-points) to 27 s (bands at 57 k-points) on 4 vCPUs, summing to 85 s.", "r²SCAN+SOC single point with band energies, 10 runs (20 atoms, 24 k-points): from 19 s (bands at 6 k-points) to 1.9 min (bands at 81 k-points) on 16 vCPUs, summing to 10 min.", "Gaussian-process model of a hybrid's correction to the bands, 4 runs: 4 to 6 s each on 4 vCPUs (AMD EPYC), summing to 18 s.", "HSE06+SOC single point with band energies, 5 runs (20 atoms, 15 k-points, bands at 6 k-points, light settings): 1.9 to 3.0 min each on 32 vCPUs (AMD EPYC), summing to 12 min.", "HSE06+SOC single point with band energies, 2 runs (20 atoms, 15 k-points, bands at 6 k-points, light settings): 81 s to 1.7 min each on 32 vCPUs (AMD EPYC).", "BoltzTraP2, band interpolation and Boltzmann transport (20 atoms, 19 bands, 336 irreducible k-points): 6 s on 4 vCPUs (AMD EPYC).", "BoltzTraP2, band interpolation and search for valleys (20 atoms, 19 bands, 336 irreducible k-points): 4 s on 4 vCPUs (AMD EPYC).", "Together these used 11 vCPU-hours."]}}